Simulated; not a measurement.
{"formula": "InGa4Bi", "space_group": "F-43m", "property": "relaxed structure and formation energy", "method": {"name": "r²SCAN", "program": "dft", "known_error": "On alloys and other crystals with few anions or none in our tests, it missed measured formation enthalpies by 0.05 eV per atom and volumes by 1.5% on average. Its competing phases and elements may have used any of our builds. Put on one zero, their energies agreed within 0.13 meV per atom in nine of ten, but about one magnetic run in fifty ended in another state."}, "notes": ["A learned potential took the relaxation's first steps, and DFT finished it. No distortion of lower symmetry was looked for, except any that an order of spins or orbitals brings, so the crystal may be unstable against one.", "The values with spin–orbit coupling rest on a further run, with no atom moved. All the others leave it out.", "The hull is built from a list of measured and predicted phases of these elements, in the same method. Most of those were relaxed by a learned potential and then loosely by DFT, which in a few left the potential's cell as it was.", "Without spin–orbit coupling, which lowers free atoms of Tl, Pb, Bi and Po, the cohesive energy is too high.", "The states at the Fermi level are averaged over about 0.1 eV.", "The formation energy is relative to tetragonal In, α-Ga and rhombohedral Bi.", "Our list of phases has no other structure of this formula, so none was compared."], "structure": {"cell": {"a": 8.076}, "sites": [["In", "4a", 0, 0, 0], ["Ga", "16e", 0.6257, 0.6257, 0.6257], ["Bi", "4c", 0.25, 0.25, 0.25]], "relaxed_in": "r²SCAN", "before_relaxation": {"source": "a calculated one from the Alexandria database", "space_group": "F-43m", "cell": {"a": 8.191}, "sites": [["In", "4a", 0, 0, 0], ["Ga", "16e", 0.6251, 0.6251, 0.6251], ["Bi", "4c", 0.25, 0.25, 0.25]]}}, "values": {"formation_energy_eV_per_atom": 0.189, "energy_above_hull_meV_per_atom": 218, "cohesive_energy_eV_per_atom": 2.48, "band_gap_eV": 0.0, "states_at_fermi_level_per_eV_per_atom": 0.5, "unenhanced_sommerfeld_coefficient_mJ_per_K2_per_mol_of_atoms": 1.18, "density_g_per_cm3": 7.6, "volume_Å3_per_atom": 21.95, "magnetic_order": "none", "formation_energy_with_spin_orbit_eV_per_atom": 0.185, "band_gap_with_spin_orbit_eV": 0.0, "states_at_fermi_level_with_spin_orbit_per_eV_per_atom": null, "dimensions_of_bonding": 3, "is_polar": false, "nearest_neighbours_Å": {"Ga–Ga": 2.84, "Ga–Bi": 3.35, "In–Ga": 3.35}, "neighbours": {"In": "12 Ga at 3.35 Å and 4 Bi at 3.50 Å", "Ga": "6 Ga (3 at 2.84 and 3 at 2.87 Å), 3 In at 3.35 Å and 3 Bi at 3.35 Å [icosahedron]", "Bi": "12 Ga at 3.35 Å and 4 In at 3.50 Å"}, "lowest_mixture_of_other_formulas": [{"formula": "Ga", "share_of_atoms": 0.667}, {"formula": "InBi", "space_group": "F-43m", "share_of_atoms": 0.333, "formation_energy_eV_per_atom": -0.087, "structure_is_from": "the Materials Project"}], "energy_above_that_mixture_meV_per_atom": 218}, "notes_on_the_results": {"notes": ["The InBi in the mixture lies 63 meV per atom below a measured form, which is in space group P4/nmm (COD 9008957).", "No lower state came from starting with parallel or opposed spins.", "No value is given for the states at the Fermi level with spin–orbit coupling, since the k-mesh may be too coarse for them."]}, "run_times": {"relaxation_and_ground_state": ["The learned potential PET-MAD, first guess at the structure, which DFT may not use (6 atoms): 13 s on 4 vCPUs (AMD EPYC).", "r²SCAN single point, 6 runs: from 6 s (6 atoms, 6×6×6 k-mesh, light settings) to 16 s (12 atoms, 108 k-points, spin-polarised, light settings) on 4 vCPUs (AMD EPYC), summing to 59 s.", "r²SCAN relaxation, 2 runs (6 atoms): 14 s (7×7×7 k-mesh, 6 steps) and 15 s (9×9×9 k-mesh, 4 steps) on 4 vCPUs (AMD EPYC).", "r²SCAN single point with band energies (6 atoms, 7×7×7 k-mesh, bands at 72 k-points): 13 s on 4 vCPUs (AMD EPYC).", "r²SCAN single point with density of states (6 atoms, 5×5×5 k-mesh, 10×10×10 k-mesh for the density of states): 11 s on 4 vCPUs (AMD EPYC).", "r²SCAN+SOC single point with density of states (6 atoms, 5×5×5 k-mesh, 10×10×10 k-mesh for the density of states): 9 s on 16 vCPUs (AMD EPYC).", "Together these used 11 vCPU-minutes."]}}